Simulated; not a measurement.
{"formula": "Lu4Zr3O12", "space_group": "P1", "property": "point defect", "of": {"defect": "F on O's site", "site": ["O", "1a", 0.0733, 0.5954, 0.9026]}, "method": {"name": "r²SCAN supercell at one k-point, searched from several starting structures in PBEsol, corrected for its size, and set against HSE06's band edges", "program": "VASP 6.6.1, with our DFT code for the band edges and the permittivity, and pydefect 0.10.1 for the correction"}, "notes": ["The remaining notes are on the crystal's structure and ground state.", "The gap in r²SCAN is typically 20 to 30% too narrow, by our tests."], "caution": "Some of these results are doubtful; see the notes after them.", "structure": {"cell": {"a": 6.299, "b": 6.316, "c": 6.323, "alpha": 99.11, "beta": 99.59, "gamma": 99.35}, "sites": [["Lu", "1a", 0, 0, 0], ["Lu", "1a", 0.0888, 0.5499, 0.2497], ["Lu", "1a", 0.5334, 0.2961, 0.1751], ["Lu", "1a", 0.7014, 0.8251, 0.469], ["Zr", "1a", 0.2505, 0.0791, 0.5487], ["Zr", "1a", 0.3924, 0.6916, 0.8607], ["Zr", "1a", 0.7807, 0.3843, 0.7216], ["O", "1a", 0.0733, 0.5954, 0.9026], ["O", "1a", 0.2138, 0.256, 0.2942], ["O", "1a", 0.3155, 0.7618, 0.544], ["O", "1a", 0.3358, 0.0069, 0.9359], ["O", "1a", 0.4482, 0.3698, 0.7642], ["O", "1a", 0.4697, 0.6304, 0.1752], ["O", "1a", 0.5707, 0.1211, 0.4586], ["O", "1a", 0.7136, 0.7542, 0.8036], ["O", "1a", 0.817, 0.5025, 0.442], ["O", "1a", 0.8163, 0.2733, 0.0268], ["O", "1a", 0.9744, 0.125, 0.6782], ["O", "1a", 0.9806, 0.8699, 0.2945]], "relaxed_in": "r²SCAN", "starting_structure": "a guess, made by putting other elements into another crystal's structure, and relaxing or resizing it with learned potentials"}, "values": {"host_band_gap_eV": 5.95, "stable_charges": [1, 0, -1], "transition_levels": [{"charges": "+1/0", "above_valence_band_eV": 4.62, "below_conduction_band_eV": 1.33, "kind": "electron localised at the defect"}, {"charges": "0/-1", "above_valence_band_eV": null, "below_conduction_band_eV": null}], "formation_energy_with_fermi_level_at_valence_band_top_eV": {"+1": -3.96, "0": 0.66, "-1": 6.01}, "formation_energy_with_fermi_level_in_mid_gap_eV": -0.98, "growth_for_these_energies": {"favours_the_defect": "most", "chemical_potentials_from_elements_at_0_K_eV": {"F": -5.43, "O": -5.42}, "in_equilibrium_with": ["solid ZrO₂ from the Materials Project", "solid ZrO (structure by analogy)", "solid LuOF from the Materials Project"]}, "unpaired_electrons": {"+1": 0, "0": 1, "-1": 0}, "capture_of_a_carrier": {"charge_before": 0, "captures": "hole", "zero_phonon_line_eV": 4.62, "relaxation_energy_eV": 1.11, "mean_phonon_energy_meV": 54, "huang_rhys_factor": 20.5, "classical_barrier_to_nonradiative_capture_eV": 2.79, "emission_peak_if_radiative_eV": 3.51, "emission_width_at_300_K_eV": 0.65}}, "ground_state": {"method": "r²SCAN", "program": "our DFT code", "energy_above_hull_meV_per_atom": 0, "magnetic_order": "none"}, "notes_on_the_results": {"notes": ["Charges from +1 to −1 were calculated, in a supercell of 76 atoms whose images lie 9.6 Å apart. There, at one mean-value k-point, away from Γ, VASP relaxed 13 defect structures with PBEsol, and then, with r²SCAN, the best at each charge that the defect held. A relaxation stops, often at its first step in the second functional, once it is predicted to gain under 4 meV more in the first or 8 meV in the second, and that gain is counted. One that runs out of steps may have up to 50 meV left. The size correction (after Kumagai and Oba) uses a static permittivity of 19 to 23 by axis. Of three sites it is on the one that is lowest at a charge of +1, by 0.02 and 0.07 eV in PBEsol. Its other charges were started only there, and on another site its levels may differ. Of the twelve sites that O has, only three were calculated.", "Aligned by the mean electrostatic potential, HSE06's valence-band top lies 0.89 eV below r²SCAN's, and its conduction-band bottom 0.39 eV above r²SCAN's, whose gap is 4.67 eV with the supercell's settings. Unless it is said below, a deep level stays put while those edges move, so its depth changes by that edge's shift.", "At the level (+1/0) the electron is localised on a single Zr (one with 1 F and 5 O neighbours). Its energy is taken from the orbital that it fills, in the distorted cell with that orbital empty, since r²SCAN would spread it out, and moves with the conduction-band bottom from r²SCAN to HSE06. The level (0/−1) isn't settled, since if the localised electron comes out too deep, it comes out too near the conduction band. The crossing (+1/−1) doesn't depend on that, and lies 4.98 eV above the valence-band top.", "At a charge of +1, it has 2 Zr at 2.21 to 2.23 Å, 1 Lu at 2.36 Å and 3 O at 2.61 to 2.66 Å, where O had 2 Zr at 2.08 to 2.12 Å, 1 Lu at 2.25 Å and 3 O at 2.64 to 2.74 Å. At a charge of −1, it has 2 Zr at 2.22 Å, 2 Lu at 2.55 to 2.77 Å and 2 O at 2.60 to 2.62 Å, where O had 2 Zr at 2.08 to 2.12 Å, 2 Lu at 2.25 to 2.67 Å and 2 O at 2.64 to 2.69 Å. At a charge of 0 the defect has the localised electron. 59% of its orbital is on one Zr. The Zr's 5 bonds to O, of 1.98 to 2.10 Å, lengthen by between 0.02 and 0.10 Å, and its bond to F, of 2.21 Å, lengthens by 0.06 Å.", "At a charge of 0 the defect can capture a hole from the valence-band top, which frees 4.62 eV. The atoms then move, by 3.1 amu^½ Å in mass-weighted distance, and give 1.11 eV to phonons, so the emission peaks at 3.51 eV. Of that relaxation, 0.29 eV is the correction for the cell's size, mostly for the ions' polarisation beyond it. The motion and its forces are only those within the cell. By the forces that set off that motion, the phonons' mean energy is 54 meV, and so the Huang–Rhys factor is 20. That makes the band 0.58 eV wide at half its height in the cold, and 0.65 eV at 300 K. The two states' parabolas cross 2.8 eV up, which is the classical barrier to capture without light. Any error in HSE06's gap passes into these energies. Stiff modes rule the phonons' mean energy, so the Huang–Rhys factor is a lower bound. In our tests in GaN, this method's emission peaks were 0.15 to 0.9 eV too low.", "By this method an electron also traps itself in the perfect crystal, by 0.72 eV, so no more than the rest of its depth binds it to the defect.", "These numbers aren't settled, and are only for information. Counted from the valence-band top, the runs put the level (0/−1) at 5.35 eV.", "F₂ and O₂ are taken as no richer than at 1000 K and 1 bar, and all else is at 0 K. With the Fermi level less than 3.96 eV above the valence-band top its energy is below zero, so it would form until it had pushed the Fermi level back.", "Only the nearest neighbours are listed, so longer bonds may be left out. HSE06 often makes so wide a gap too narrow, by a few tenths of an eV or, in the widest, by over 2 eV, so levels may lie further from one edge or both than is given, and one just inside the true gap may be missed. The edges' error also passes into the formation energies of charged states, and of those with a shallow or localised carrier.", "Another form of this crystal is 2 meV per atom lower, so this one may be unstable to a distortion that this supercell can't hold."], "on_the_method": {"known_error": "Twenty donors' levels were 0.15 eV from measured ones on average, but the seven deeper than 0.1 eV were 0.4 off and the worst 1.4; formation energies were 0.5 eV off for Schottky and Frenkel pairs, nearly all in halides, and a like calculation of neutral oxygen vacancies was 0.8 eV off."}}, "run_times": {"this_property": ["Our DFT code, r²SCAN single point (19 atoms, 48 k-points): 23 s on 4 vCPUs (AMD EPYC).", "Our DFT code, HSE06 single point with band energies (19 atoms, 3×3×3 k-mesh, bands at 9 k-points): 3.9 min on 16 vCPUs (AMD EPYC).", "Our DFT code, r²SCAN single point with band energies (19 atoms, 100 k-points, bands at 4 k-points): 18 s on 16 vCPUs (AMD EPYC).", "Our DFT code, r²SCAN DFPT Γ-point phonons, permittivity and Born charges with their ground state (19 atoms, 48 k-points, further k-points of its own for the field's response): 88 s on 16 vCPUs (AMD EPYC).", "pydefect, finite-size charge corrections, 19 runs: 1 to 4 s each on 4 vCPUs (AMD EPYC), summing to 52 s.", "Its runs, timed or not, include those on the perfect crystal, and any on an element, but not those behind its hull of competing phases."]}}